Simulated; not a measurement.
{"film": "amorphous SiOₓ with x = 1.75", "guest": "Tl", "method": "Plane-wave PAW DFT in our DFT code, at Γ, in fixed periodic cells with one added atom of the guest. Many starts were proposed by a learned potential, and r²SCAN found every structure here, with a cutoff of 330 eV, coarse grids and a held total spin. Energies are single points at those structures, with a free spin and the program's search for lower electronic states, in r²SCAN, r²SCAN+rVV10 and PBEsol at 570 eV, and in HSE06 and DD-PBE0 at 510 eV. (The cutoffs are smooth, and the program's warnings quote their upper ends, 10% higher.) Another method may prefer another site, spin or path than r²SCAN's. DD-PBE0 is PBE0 with 1/ε∞ of exact exchange, here 0.43. A full shell with a wide gap was tested for a magnetic state only in r²SCAN. There is no spin–orbit coupling, and no thermal or zero-point term. A cell's highest filled and lowest empty Kohn–Sham levels are given where they lie at the guest, shifted for its images, which can put them outside the gap.", "cells": "The film is modelled by 5 periodic cells, with no surface, which were chosen from 12 for a low energy and a wide gap. Each was built from chosen groups, with no dangling bond, by Wooten, Winer and Weaire's bond switching on our own rough springs, at a chosen 2.2 g/cm³, so its chemistry is assumed, and a deposited film has more defects. The learned potential PET-MAD-S 1.6 then relaxed each, with or without a brief anneal, and kept whichever of 30 or more local disturbances lowered it, and r²SCAN+rVV10 relaxed it to zero stress. This record uses 2 of them.", "check_against_measurements": "We found no measured energy of solution or charge level to check these against. Ten ions' bonds in silica, two silicate glasses and As₂Se₃ were a mean of 3.7% from those in X-ray absorption, and mostly too long, which missed our mark of 3%. The measured ions have compensating charges nearby, which these lack, and six are in a glass of another composition.", "known_errors": "Cells scatter by a median 0.14 eV, and in 10 trials another seed's first search moved the stablest energy by a mean of 0.15 eV (each about 6% of a typical one), and at worst by 0.65 eV. In cells four times as large, 9 energies at charge +1 moved by a mean of 0.02 eV (about 1%), 16 at +2 by 0.10 eV (2%), and 10 at higher charges by 0.25 eV (5%), and at worst by 0.53 eV. About a tenth of charged sites have a potential that is centred away from the guest, and can be further off. VASP's r²SCAN, at the same structures, differed from 21 energies of solution by a mean of 0.04 eV (1.5%). A search twice as hard found a site over 0.1 eV lower for 16 of 81 charges, and ended that much higher for 3. Real films have rarer and deeper sites, and other defects, than a few small cells do, and their density may differ.", "film_alone": {"atoms_in_a_cell": {"Si": 40, "O": 70}, "density_g_per_cm3": 2.28, "r²SCAN_permittivity_at_Γ_as_a_median_of_three_cells": {"static": 4.16, "optical": 2.35}, "gap_at_Γ_eV": {"r²SCAN": 4.88, "r²SCAN+rVV10": 4.83, "PBEsol": 4.38, "HSE06": 5.78, "DD-PBE0": 8.06}}, "definitions": "An energy of solution is that of moving one atom from its own crystal (hcp Tl, relaxed in each semilocal method on a dense mesh), or from the vacuum, to the lowest site found in a cell. Any electrons go to or from the middle of that method's gap. A real contact sets another Fermi level, and each eV higher adds the charge × 1 eV, so a negative energy needn't mean that the metal dissolves. A charge is the whole cell's, and needn't be the guest's oxidation state. Its images are corrected by Kumagai and Oba's scheme. Charges from 0 to +3 were tried. A learned potential relaxed over 100 starts in a cell, in its voids and its bonds, and at each charge r²SCAN relaxed the lowest few and some others. The guest replaces no atom, so a slow reaction with the film could end lower. A charge has values only if r²SCAN leaves no loose electron, hole or spin in the film in at least half of the cells, though the film's own bonds may take up or give a pair of electrons. A level under 0 or over the gap lies in a band. Two of the film's atoms count as bonded up to 0.33 Å over their covalent radii's sum, unless both are Si, Ge, B or P and they share two or more N, O or C neighbours. A bond is listed as broken or made only if their distance also changes by over 0.5 Å, and a metal's contacts with metals, Si or Ge aren't listed.", "stablest_charge_at_mid-gap": {"r²SCAN": "+1", "r²SCAN+rVV10": "+1", "PBEsol": "+1", "HSE06": "+1", "DD-PBE0": "+1"}, "its_mean_energy_of_solution_eV": {"from_its_crystal": {"r²SCAN": 0.56, "r²SCAN+rVV10": 0.46, "PBEsol": 0.79}, "from_the_free_atom": {"r²SCAN": -1.52, "r²SCAN+rVV10": -1.89, "PBEsol": -1.59, "HSE06": -1.35, "DD-PBE0": -1.42}}, "references'_moments_μB": {"the_free_atom": 1.0}, "mean_charge_levels_over_the_valence_edge_eV": {"r²SCAN": {"+3/+1": 0.08, "+1/0": 3.39}, "r²SCAN+rVV10": {"+3/+1": 0.07, "+1/0": 3.35}, "PBEsol": {"+3/+1": -0.03, "+1/0": 3.12}, "HSE06": {"+3/+1": 0.68, "+1/0": 4.07}, "DD-PBE0": {"+3/+1": 1.93, "+1/0": 5.36}}, "methods_agree_on": {"the_stablest_charge": true, "the_sign_from_its_crystal": true, "the_sign_from_the_free_atom": true}, "by_charge": {"0": {"mean_from_its_crystal_eV": {"r²SCAN": 1.51, "r²SCAN+rVV10": 1.4, "PBEsol": 1.73}, "mean_from_the_free_atom_eV": {"r²SCAN": -0.57, "r²SCAN+rVV10": -0.95, "PBEsol": -0.65, "HSE06": -0.17, "DD-PBE0": -0.1}, "r²SCAN_lowest_sites": {"cell 1": {"from_its_crystal_eV": 1.62, "the_same_in_VASP_6.6.1_eV": 1.62, "film's_bonds_changed": "none", "neighbours_Å": "none (the nearest is O at 2.88)", "cell's_moment_μB": 1.0, "guest's_Hirshfeld_moment_μB": 0.46, "atoms_within_3.6_Å_of_the_guest_xyz": "O 1.39 -0.05 2.52; Si -0.26 2.72 1.72; O -0.02 3.24 0.16; O 2.58 1.38 -1.47; O -2.47 -2.29 -0.13; O -1.67 -1.45 2.59; O 3.43 -0.45 0.17"}, "cell 2": {"from_its_crystal_eV": 1.41, "film's_bonds_changed": "none", "neighbours_Å": "O 2.65", "cell's_moment_μB": 1.0, "guest's_Hirshfeld_moment_μB": 0.26, "atoms_within_3.6_Å_of_the_guest_xyz": "O -2.44 0.71 -0.74; O 2.09 0.16 2.12; O 0.12 3.03 -0.14; O 0.08 -1.46 2.71; O 1.64 -2.67 -0.57; O 2.45 2.11 0.25; Si -2.67 1.83 0.53; Si -0.96 3.26 1.08; Si -2.89 -0.05 -2.11"}}}, "+1": {"mean_from_its_crystal_eV": {"r²SCAN": 0.56, "r²SCAN+rVV10": 0.46, "PBEsol": 0.79}, "mean_from_the_free_atom_eV": {"r²SCAN": -1.52, "r²SCAN+rVV10": -1.89, "PBEsol": -1.59, "HSE06": -1.35, "DD-PBE0": -1.42}, "r²SCAN_lowest_sites": {"cell 1": {"from_its_crystal_eV": 0.68, "the_same_in_VASP_6.6.1_eV": 0.68, "charge_correction_in_that_eV": 0.4, "film's_bonds_changed": "none", "neighbours_Å": "none (the nearest is O at 3.00)", "cell's_moment_μB": 0, "lowest_empty_level": {"over_the_film's_valence_edge_eV": 3.25, "share_on_the_guest": 0.59}, "atoms_within_3.6_Å_of_the_guest_xyz": "O 2.20 0.17 -2.03; O 1.40 -2.28 1.41; O -1.15 -2.44 1.43; O 0.92 -1.96 -2.22; O -3.06 0.28 0.47; O 0.26 3.10 -0.59; O 3.13 0.61 0.41; O -2.22 2.49 -0.65; Si 0.19 -3.33 1.16"}, "cell 2": {"from_its_crystal_eV": 0.44, "charge_correction_in_that_eV": 0.39, "film's_bonds_changed": "none", "neighbours_Å": "none (the nearest is O at 2.89)", "cell's_moment_μB": 0, "atoms_within_3.6_Å_of_the_guest_xyz": "O 2.36 -1.38 -0.92; O 0.84 -2.73 0.59; O 1.78 2.04 1.39; O -0.58 2.84 1.12; O -2.48 0.18 -1.98; O -3.08 0.61 0.60; O 1.25 0.11 3.22; Si 2.09 -2.90 -0.42"}}}, "+3": {"mean_from_its_crystal_eV": {"r²SCAN": 5.28, "r²SCAN+rVV10": 5.15, "PBEsol": 5.24}, "mean_from_the_free_atom_eV": {"r²SCAN": 3.2, "r²SCAN+rVV10": 2.79, "PBEsol": 2.86, "HSE06": 3.06, "DD-PBE0": 2.78}, "r²SCAN_lowest_sites": {"cell 1": {"from_its_crystal_eV": 5.56, "the_same_in_VASP_6.6.1_eV": 5.64, "charge_correction_in_that_eV": 2.42, "film's_bonds_changed": {"broken": {"Si–Si": 1}, "made": {"Si–O": 2}}, "neighbours_Å": "none (the nearest is O at 2.94)", "cell's_moment_μB": 0, "lowest_empty_level": {"over_the_film's_valence_edge_eV": 2.08, "share_on_the_guest": 0.57}, "atoms_within_3.6_Å_of_the_guest_xyz": "O -2.93 0.07 0.18; O 0.45 2.81 -1.04; O 1.43 -2.45 1.13; O -1.13 -2.68 1.00; O -2.05 2.19 -1.05; O 3.23 0.30 0.07; O 2.29 -0.09 -2.43; O 2.10 2.40 1.09; Si 0.26 -3.47 0.66"}, "cell 2": {"from_its_crystal_eV": 5.0, "charge_correction_in_that_eV": 2.49, "film's_bonds_changed": {"broken": {"Si–O": 1, "Si–Si": 1}, "made": {"Si–O": 3}}, "neighbours_Å": "none (the nearest is O at 2.88)", "cell's_moment_μB": 0, "atoms_within_3.6_Å_of_the_guest_xyz": "O 0.86 -2.14 -1.73; O 2.52 0.67 1.24; O -0.83 -2.87 0.02; O 0.77 -0.08 2.95; O 3.30 0.31 -1.10; Si 3.27 1.46 0.04"}}}}, "charges_with_no_value": {"+2": "In r²SCAN a hole lies in the film, or in a new bond between its anions, in most or all of the cells."}, "doubts": ["Some of these results are doubtful; see the notes after them."], "notes_on_the_results": {"doubts": ["At charge 0 in cell 2, in PBEsol, HSE06 and DD-PBE0, an electron lies in the film, away from the guest."]}, "run_times": ["relaxations with a learned potential, and not DFT, 16 runs (111 atoms): 3 to 23 s each on one shared H100.", "relaxations at each charge, in r²SCAN at the searches' cutoff, in our DFT code, 2 runs (111 atoms): 59 to 84 s each on one H100.", "single points in r²SCAN, then r²SCAN+rVV10, then PBEsol, with the search for lower states, in our DFT code, 8 runs (110 to 111 atoms): 52 to 262 s each on 8 vCPUs (AMD EPYC, AMD EPYC 9755).", "single points in HSE06, then DD-PBE0, with the search for lower states, in our DFT code, 2 runs (110 atoms): 16 to 18 s each on one H200.", "relaxations of the film with the guest taken out, in r²SCAN at the searches' cutoff, in our DFT code, 2 runs (110 atoms): 194 to 412 s each on 4 vCPUs (AMD EPYC 9755).", "single points in r²SCAN, with the search for lower states, in our DFT code, 2 runs (110 atoms): 54 to 68 s each on 8 vCPUs (AMD EPYC 9755).", "single points in HSE06, then DD-PBE0, with the search for lower states, in our DFT code, 6 runs (111 atoms): 14 to 26 s each on one H100.", "the free atom in r²SCAN, in our DFT code (1 atoms): 1,729 s on 8 vCPUs (Intel Xeon).", "the free atom in r²SCAN+rVV10, in our DFT code (1 atoms): 663 s on 8 vCPUs (AMD EPYC).", "the free atom in PBEsol, in our DFT code (1 atoms): 1,357 s on 8 vCPUs (Intel Xeon).", "the free atom in HSE06, in our DFT code (1 atoms): 475 s on 8 vCPUs (Intel Xeon).", "the free atom in DD-PBE0, in our DFT code (1 atoms): 340 s on 8 vCPUs (AMD EPYC 9755).", "the guest's own crystal, relaxed in r²SCAN, in our DFT code (2 atoms): 27 s on 8 vCPUs (AMD EPYC).", "the guest's own crystal, relaxed in r²SCAN+rVV10, in our DFT code (2 atoms): 35 s on 8 vCPUs (Intel Xeon).", "the guest's own crystal, relaxed in PBEsol, in our DFT code (2 atoms): 21 s on 8 vCPUs (Intel Xeon)."]}